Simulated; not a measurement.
{"formula": "Na3Cr2PaSe6", "space_group": "C2/m", "property": "magnetic ground state among collinear orders", "method": {"name": "r²SCAN", "program": "dft", "known_error": "On compounds of Ce, Yb and the actinides in our tests, it told rightly whether a magnet has a net moment or is an antiferromagnet in 29 of 41, and gave moments to 30 of 43 that have no magnetic order. Its competing phases and elements may have used any of our builds. Put on one zero, their energies agreed within 0.13 meV per atom in nine of ten, but about one magnetic run in fifty ended in another state."}, "notes": ["The moments are spins alone, and a site's is that within a sphere whose radius is about 0.4 of its atom's shortest bond.", "A label such as Se1 counts that element's sites, in the structure's order.", "The values with spin–orbit coupling rest on a further run, with no atom moved and the spins started along c. All the others leave it out.", "The polarisation is averaged over about 0.1 eV.", "Few compounds of Pa have been made, so a missing competing phase is likelier than usual.", "A partly filled 5f shell has several states in r²SCAN, and a calculation can end in one that is up to 0.1 eV per atom above the lowest, with another gap and another ranking of the magnetic orders.", "The moments on protactinium are the spins alone, without the orbital moment, which opposes the spin and is usually as large or larger. The real moments on protactinium, and their order, may be quite different, or they may vanish.", "Without a U, r²SCAN can turn an insulating sulfide or selenide with moments into a metal, as r²SCAN did GaV₄S₈ in our tests, though most such metals had no gap in HSE06 either.", "r²SCAN can give a metal moments that are too large, or that the real one lacks, and can choose the wrong order.", "r²SCAN puts the magnetic metals Cr, Fe and Co too low in energy beside many of their compounds, so this crystal's energy above the hull may be too high."], "caution": "Some of these results are doubtful; see the notes after them.", "values": {"magnetic_order": "ferromagnetic", "kind_of_order_is_decided_in_this_method": false, "net_moment_μB_per_formula_unit": 8.0, "magnetisation_T": 0.34, "site_moments_μB": {"Cr": 3.49, "Pa": 0.67, "Se1": -0.08, "Se2": -0.08}, "spin_polarisation_at_fermi_level_percent": 100, "whole_band_gap_of_the_insulating_spin_eV": 2.53, "with_spin_orbit": {"sizes_of_spin_moments_μB": {"Cr": 3.5, "Pa": 0.57}, "net_spin_moment_μB_per_formula_unit": 7.94}, "without_it_on_the_same_k_points": {"sizes_of_spin_moments_μB": {"Cr": 3.49, "Pa": 0.67}, "net_spin_moment_μB_per_formula_unit": 8.0}, "list_of_orders": [{"order": "parallel spins", "energy_meV_per_magnetic_atom": 0}, {"order": "spins opposed in none of the Cr–Cr pairs at 3.91 Å, half at 7.29 Å and half of the Cr–Pa pairs at 7.29 Å", "energy_meV_per_magnetic_atom": 1.1}, {"order": "spins opposed in none of the Cr–Cr pairs at 3.91 Å, all at 7.29 Å and all of the Cr–Pa pairs at 7.29 Å", "energy_meV_per_magnetic_atom": 2.2}, {"order": "spins opposed in all of the Cr–Cr pairs at 3.91 Å and half at 7.29 Å (no moment on Pa)", "energy_meV_per_magnetic_atom": 113}]}, "structure": {"cell": {"a": 6.778, "b": 11.739, "c": 7.291, "beta": 108.09}, "sites": [["Na", "2a", 0, 0, 0], ["Na", "4g", 0, 0.3362, 0], ["Cr", "4h", 0, 0.167, 0.5], ["Pa", "2d", 0, 0.5, 0.5], ["Se", "4i", 0.2241, 0, 0.718], ["Se", "8j", 0.2471, 0.3258, 0.7184]], "relaxed_in": "r²SCAN", "starting_structure": "a calculated one from the Alexandria database"}, "ground_state": {"method": "r²SCAN", "program": "dft", "energy_above_hull_meV_per_atom": 28}, "notes_on_the_results": {"notes": ["By their coarse meshes of k-points, the list's energies can be several meV off.", "The magnetic order is undecided, since the lowest states are too close to rank with confidence. One of them has opposed spins and no net moment, and the values are for another.", "This is the lowest state found from 20 collinear starts. The list's distances and energies, per Cr or Pa atom, are from rougher runs with fewer k-points, on the structure relaxed from parallel spins. With the full k-points, and relaxed only where that promised a gain, the best other state of short period (spins opposed in none of the Cr–Cr pairs at 3.91 Å, all at 7.29 Å and all of Cr–Pa at 7.29 Å) lies 2.3 meV per Cr or Pa atom higher. An order that turns over less often, as with two layers up and two down, or unevenly, as with one spin in four, lies closer to parallel spins, at +1.2 meV per Cr or Pa atom with the full k-points, but isn't counted as the best other state. The list leaves out further states, from +35 up.", "It is a half-metal, with its gap in the minority spin. r²SCAN puts the filled 5f levels of protactinium too high and the empty ones too low, which can close a gap, and then makes its magnetic order and spin polarisation unreliable."]}}